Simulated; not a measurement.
{"formula": "Sc2Se3", "space_group": "P-31c", "property": "spin–orbit splittings at the band edges", "method": {"name": "r²SCAN with spin–orbit coupling", "program": "dft", "known_error": "In our tests on 11 semiconductors with no atom heavier than tellurium, r²SCAN's split-off energies were typically 5% under the measured ones (in Carrier and Wei, arXiv:cond-mat/0403409), while its gaps are usually too narrow, and its spin splittings have had only one test against measurement (Sakano et al., arXiv:1205.3005)."}, "notes": ["The bands, and so the gap, were made self-consistent with spin–orbit coupling, with no atom moved.", "The crystal has an inversion, which with time reversal keeps every level twofold, so no band's spins are split.", "Coordinates of k are in the reciprocal axes of the conventional cell.", "The remaining notes are on the crystal's structure and ground state.", "The gap in r²SCAN is typically 20 to 30% too narrow, by our tests."], "caution": "Some of these results are doubtful; see the notes after them.", "structure": {"cell": {"a": 6.687, "c": 12.734}, "sites": [["Sc", "2b", 0, 0, 0], ["Sc", "2c", "1/3", "2/3", 0.25], ["Sc", "4f", "1/3", "2/3", 0.5166], ["Se", "12i", 0.0179, 0.342, 0.1204]], "relaxed_in": "r²SCAN", "starting_structure": "a calculated one from the Open Quantum Materials Database"}, "values": {"r²SCAN_gap_without_the_coupling_eV": 1.26, "r²SCAN_gap_with_the_coupling_eV": 1.13, "valence_top_at": "Γ", "conduction_bottom_at": "near k = (0.33, 0.33, 0.42)", "valence_spin_splitting_meV": 0, "valence_spin_splitting_coefficient_α_eV_Å": 0, "conduction_spin_splitting_meV": 0, "conduction_spin_splitting_coefficient_α_eV_Å": 0}, "measured": ["Measured on Sc2Se3 (Fddd): band gap 2.13 eV."], "ground_state": {"method": "r²SCAN", "program": "dft", "energy_above_hull_meV_per_atom": 19, "magnetic_order": "none"}, "notes_on_the_results": {"notes": ["Without the coupling, the valence edge at Γ has three levels within 120 meV. With it, the second pair of levels there lies 72 meV lower than the first, and the third 345 meV lower. The closest fit to one threefold level has a split-off energy of 291 meV. That doesn't count as a value, since without the coupling another level lies only 195 meV beyond them, and may be among those pairs.", "Without the coupling, the conduction edge isn't a threefold level that lies clear of the other bands, so it gets no split-off energy.", "The remaining notes are on the crystal's structure and ground state.", "The crystal lies 19 meV per atom above another structure of this formula, one from the Materials Project in space group Fddd."]}, "run_times": {"this_property": ["r²SCAN+SOC single point with band energies (20 atoms, 32 k-points, with a search for the band edges over many further k-points): 18 s on 16 vCPUs (Intel Xeon)."]}}